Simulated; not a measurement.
{"formula": "Gd2O2BrCl", "space_group": "P4mm", "property": "Mössbauer parameters", "of": {"nucleus": "155Gd"}, "method": {"name": "r²SCAN+rVV10", "program": "dft", "known_error": "In our tests its isomer shifts missed 17 measured ones by 0.02 mm/s on average, of a range of 0.7."}, "notes": ["The parameters are for atoms at rest. Velocities are for the γ ray of 86.5 keV. The coupling is eQVzz, for the ground level's tabulated quadrupole moment Q of +1270 mb (Stone, IAEA, INDC(NDS)-0833, 2021). A site's number counts its element's sites in the structure's order.", "The isomer shift is against a source in SmPd₃, from the density at the nucleus by a straight line that is fitted to the measured shifts of 17 sites. Thirteen of those sites are in closely related silicides, and none is in an oxide. In our tests on three metals, Vzz was 0.4 to 1.6 times the measured one.", "Spin–orbit coupling is left out, which can move the gradients at and beside Gd. In our tests it moved some heavy elements' by next to nothing, and Bi's in Bi₂Se₃ by over half.", "The gradients are those of the magnetic state, whose order, uneven filling of the orbitals or slight distortion can give a site a gradient or an asymmetry that the structure's symmetry forbids.", "The remaining notes are on the crystal's structure and ground state.", "The gap in r²SCAN+rVV10 is typically 20 to 30% too narrow, by our tests.", "r²SCAN+rVV10 can choose the wrong magnetic order, or give one to a crystal that really has none."], "caution": "The crystal's structure or ground state is in some doubt; see the notes after the results.", "values": {"sites": {"Gd1": {"isomer_shift_mm_per_s": 0.55, "quadrupole_coupling_mm_per_s": 5.51, "Vzz_1e21_V_per_m2": 12.5, "asymmetry": 0, "Vzz_axis": "along c"}, "Gd2": {"isomer_shift_mm_per_s": 0.52, "quadrupole_coupling_mm_per_s": 6.85, "Vzz_1e21_V_per_m2": 15.6, "asymmetry": 0, "Vzz_axis": "along c"}}, "mean_isomer_shift_mm_per_s": 0.53}, "structure": {"cell": {"a": 3.906, "c": 7.246}, "sites": [["Gd", "1a", 0, 0, 0], ["Gd", "1b", 0.5, 0.5, 0.3192], ["O", "2c", 0.5, 0, 0.1623], ["Br", "1a", 0, 0, 0.5351], ["Cl", "1b", 0.5, 0.5, 0.8181]], "relaxed_in": "r²SCAN+rVV10", "starting_structure": "a calculated one from the Open Quantum Materials Database"}, "ground_state": {"method": "r²SCAN+rVV10", "program": "dft", "energy_above_hull_meV_per_atom": 9, "magnetic_order": "ferrimagnetic"}, "notes_on_the_results": {"notes": ["No hyperfine field is given, since in our tests at Eu and Gd its contact part was 3 to 8 times the whole measured field.", "The remaining notes are on the crystal's structure and ground state.", "The crystal's strongest bonds, judged by their lengths, formed layers before its relaxation, and now form a three-dimensional network.", "Its opposed Gd moments are equal, as in an antiferromagnet, and it counts as ferrimagnetic only because no symmetry relates their sites."]}, "run_times": {"this_property": ["r²SCAN+rVV10 single point with electric field gradients (6 atoms, 392 k-points, spin-polarised): 61 s on 4 vCPUs (Intel Xeon)."]}}